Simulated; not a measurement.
{"series": "Guests making the same hops into vacancies of amorphous Ir₄₅Ta₅₅, in which only the guest changes", "guest": "Al", "host": "amorphous Ir₄₅Ta₅₅", "what": "One Al atom on a site of Ir or Ta, hopping into a vacancy of that site's element beside it. A real glass needn't diffuse by vacancies, which can close up, above all when it's warm.", "method": "Plane-wave PAW DFT in our DFT code, in neutral cells at the host's own lattice, with a Gaussian smearing of 0.1 eV and no vibrational terms. r²SCAN relaxed the atoms to about 0.025 eV/Å, and ran climbing-image elastic bands to 0.06, at the one k-point (¼, ¼, ¼) and without the program's default test that a top has only one unstable direction. Its energies are single points with a search for lower electronic states, on a shifted 2×2×2 mesh, with a smooth cutoff centred on 570 eV, and are extrapolated to no smearing. PBEsol and RPBE have the same structures, scaled to the host's volume in that functional, with no relaxation or search of their own, so a very low barrier can come out negative. They start from r²SCAN's state, or for a foreign guest from V to Ni afresh, with a moment on it.", "search": "The learned potential PET-MAD-S 1.6 tried 24 random vacancies, each with up to three of its nearest like atoms. 20 stayed open at both ends of a hop with a barrier, and each took its easiest such hop. r²SCAN ran 12 of them for the host's own atom, and these are among those that it confirmed. So they aren't a fair sample of all its sites, and probably favour that atom over a guest. A guest starts from that atom's band. The potential also relaxed three bowed paths for it, and r²SCAN ran the lowest that went another way, if that was about as low. Other neighbours' hops, and the vacancy's way back round the guest, weren't tried.", "definitions": "The substitution energy is that of exchanging a host atom for the guest, with both elements as reservoirs. It and the binding count from any lower state to which the host relaxed once its atom was put back (host_settled_by_eV). A vacancy's formation energy is against its own element too. The binding is positive where the guest makes the vacancy cheaper to form. The barrier is the path's top over its start. The activation over the host's own atom is the guest's barrier, less that atom's on the same hop and less the binding. An element's reference is its crystal, relaxed in each functional: face-centred cubic Al; face-centred cubic Ir; body-centred cubic Ta. A rate is (kT/h) exp(−barrier/kT), with that prefactor assumed, for a guest that is already at the start. It ignores the hop back, and so is no rate of diffusion. Neighbours lie within 0.45 Å of the sum of the two covalent radii. Charges and volumes are Bader's, and are null where the program warned of unstable basins at or beside the guest, and for Be, whose charges proved erratic. Moments are Hirshfeld's, and in a host that is otherwise no magnet a small one on the cell alone may be an artefact. atoms_near lists those within 3.6 Å of the guest, by their x, y and z from it in Å. band is at the one k-point, and gives each image's distance of the guest from its start in Å, and its energy in eV. Of the other bands, an unfinished one was usually stopped as too high, so its top is no saddle, and one to no well ends under 0.05 eV below its top. band's_warnings are the program's own codes. estimated_change_at_a_relaxed_volume_eV comes from the pressures and the bulk modulus, and isn't included in any value.", "lab_check": "This missed its check. In 14 cases in glasses of metals alone, changes between guests in the main method's mean activation over the host's own atom were set against those in measured activation energies of diffusion (Hahn et al., 1987; Dörner and Mehrer, 1991; Sharma et al., 1994; Faupel et al., 2003). They were off by a mean of 0.28 eV, or 99% of their measured size, and 3 of the 6 over 0.3 eV had the right sign. No barrier, binding, substitution energy or vacancy's energy was checked by itself.", "known_errors": "Sites differ, and one guest's barriers in one host scatter by a median 60% of their mean. A missed path leaves a barrier too high. Twice as many bowed paths from another seed moved 48 barriers by a mean of 0.000 eV (0.0% of their mean size). Going from the one k-point to the mesh moved 1309 barriers of voids and vacancies by a mean of 0.05 eV (5% of their mean size), and a 3×3×3 mesh then moved 16 voids' barriers by a mean of 0.02 eV (1% of their mean size). VASP's r²SCAN, on the same structures, differed from 23 barriers by a mean of 0.005 eV (0.5% of their mean size). The test of a top's order left 13 voids' barriers unchanged, 12 of them in metallic glasses. Three more, in trial cells of nitrides, gave no comparison, as the repeat found a lower start. No larger cell was tried.", "the_host": {"cells": "3 periodic cells with no surface, chosen from four or five for a low energy and no strong Bragg peak, though so small a cell can be partly ordered or demixed. Learned potentials quenched them from the melt (NEP89, under 1 GPa, at about 40 and 100 K/ps; PET-MAD-S 1.6 at about 70 K/ps). The learned PET-MAD-S 1.6 annealed each briefly and kept whichever of 630 or more local disturbances, swaps of unlike atoms among them, lowered it, and r²SCAN relaxed it to about zero stress. Such a glass can still settle further, and a deposited film can be more porous, less pure or crystalline.", "atoms_in_a_cell": {"Ir": 45, "Ta": 55}, "in_r²SCAN_without_spin": {"density_g_cm3": 18.39, "one_cell's_rough_bulk_modulus_GPa": 260, "states_at_the_Fermi_level_per_eV_and_atom": 0.63, "mean_Bader_charges_e": {"Ir": -1.43, "Ta": 1.17}}}, "over_the_hops": {"on_Ir_sites": {"substitution_energy_eV": {"count": 2, "mean": {"r²SCAN": 0.09, "PBEsol": 0.07, "RPBE": 0.09}, "r²SCAN's_range": [0.06, 0.12], "r²SCAN's_standard_error": 0.03, "methods'_agreement_beyond_0.05_eV": {"on_each_member's_sign": {"agree": 1, "disagree": 0, "too_close_to_tell": 1}, "on_each_pair's_order": {"agree": 1, "disagree": 0}}}, "binding_to_the_vacancy_eV": {"count": 2, "mean": {"r²SCAN": -0.28, "PBEsol": -0.29, "RPBE": -0.25}, "r²SCAN's_range": [-0.39, -0.18], "r²SCAN's_standard_error": 0.1, "methods'_agreement_beyond_0.05_eV": {"on_each_member's_sign": {"agree": 2, "disagree": 0}, "on_each_pair's_order": {"agree": 1, "disagree": 0}}}, "barrier_eV": {"count": 2, "mean": {"PBEsol": 0.93, "RPBE": 0.88}, "r²SCAN's_range": [0.6], "r²SCAN's_standard_error": 0.37, "methods'_agreement_beyond_0.05_eV": {"on_each_member's_sign": {"agree": 2, "disagree": 0}, "on_each_pair's_order": {"agree": 1, "disagree": 0}}}, "activation_over_the_host's_own_atom_eV": {"count": 2, "mean": {"PBEsol": 0.08, "RPBE": 0.16}, "r²SCAN's_range": [-0.03], "r²SCAN's_standard_error": 0.23, "methods'_agreement_beyond_0.05_eV": {"on_each_member's_sign": {"agree": 1, "disagree": 0, "too_close_to_tell": 1}, "on_each_pair's_order": {"agree": 1, "disagree": 0}}}}, "on_Ta_sites": {"substitution_energy_eV": {"count": 2, "mean": {"r²SCAN": -0.57, "PBEsol": -0.5, "RPBE": -0.49}, "r²SCAN's_range": [-0.92, -0.22], "r²SCAN's_standard_error": 0.35, "methods'_agreement_beyond_0.05_eV": {"on_each_member's_sign": {"agree": 2, "disagree": 0}, "on_each_pair's_order": {"agree": 1, "disagree": 0}}}, "binding_to_the_vacancy_eV": {"count": 2, "mean": {"r²SCAN": -0.29, "PBEsol": -0.22, "RPBE": -0.25}, "r²SCAN's_range": [-0.49, -0.09], "r²SCAN's_standard_error": 0.2, "methods'_agreement_beyond_0.05_eV": {"on_each_member's_sign": {"agree": 1, "disagree": 0, "too_close_to_tell": 1}, "on_each_pair's_order": {"agree": 1, "disagree": 0}}}, "barrier_eV": {"count": 2, "mean": {"r²SCAN": 0.27, "RPBE": 0.22}, "r²SCAN's_range": [0.16, 0.38], "r²SCAN's_standard_error": 0.11, "methods'_agreement_beyond_0.05_eV": {"on_each_member's_sign": {"agree": 2, "disagree": 0}, "on_each_pair's_order": {"agree": 1, "disagree": 0}}}, "activation_over_the_host's_own_atom_eV": {"count": 2, "mean": {"r²SCAN": 0.01, "PBEsol": -0.03, "RPBE": -0.04}, "r²SCAN's_range": [-0.33, 0.36], "r²SCAN's_standard_error": 0.35, "methods'_agreement_beyond_0.05_eV": {"on_each_member's_sign": {"agree": 2, "disagree": 0}, "on_each_pair's_order": {"agree": 1, "disagree": 0}}}}}, "hops": [{"hop": 1, "cell": 1, "between_sites_of": "Ta", "barrier_eV": {"r²SCAN": 0.16, "PBEsol": 0.12, "RPBE": 0.13}, "end_over_start_eV": {"r²SCAN": -0.01, "PBEsol": -0.05, "RPBE": 0.01}, "substitution_energy_eV": {"r²SCAN": -0.92, "PBEsol": -0.83, "RPBE": -0.82}, "binding_to_the_vacancy_eV": {"r²SCAN": -0.49, "RPBE": -0.43}, "activation_over_the_host's_own_atom_eV": {"r²SCAN": 0.36, "PBEsol": 0.33, "RPBE": 0.3}, "barrier_of_the_host's_own_atom_eV": {"r²SCAN": 0.3, "PBEsol": 0.21, "RPBE": 0.27}, "vacancy's_formation_energy_with_no_guest_eV": {"r²SCAN": 1.76, "PBEsol": 1.9, "RPBE": 1.63}, "log10_of_the_hop's_rate_per_s": {"100 °C": {"r²SCAN": 10.7, "PBEsol": 11.3, "RPBE": 11.1, "spread": 0.6}, "400 °C": {"r²SCAN": 11.9, "PBEsol": 12.3, "RPBE": 12.2, "spread": 0.4}}, "in_r²SCAN": {"with_no_vacancy": {"distance_from_the_site_Å": 0.1, "neighbours": {"Ir": {"count": 5, "shortest_Å": 2.49, "mean_Å": 2.61}, "Ta": {"count": 6, "shortest_Å": 2.69, "mean_Å": 2.89}}, "charge_e": 1.78, "volume_Å³": 6.2, "moment_μB": 0.0}, "at_the_start": {"neighbours": {"Ir": {"count": 6, "shortest_Å": 2.55, "mean_Å": 2.74}, "Ta": {"count": 4, "shortest_Å": 2.86, "mean_Å": 3.01}}, "charge_e": 1.74, "volume_Å³": 8.0, "moment_μB": 0.0, "atoms_near": "Ir 1.00 1.81 -1.50; Ir -0.53 1.69 1.94; Ir 1.25 -2.23 -0.69; Ir -0.40 -0.96 2.56; Ta -1.64 -2.25 0.68; Ir -1.46 2.39 -0.70; Ta 2.76 0.04 -0.84; Ta -2.88 0.36 0.60; Ir 2.05 1.99 0.91; Ta 2.33 -0.10 2.34"}, "at_the_top": {"neighbours": {"Ir": {"count": 3, "shortest_Å": 2.49, "mean_Å": 2.64}, "Ta": {"count": 4, "shortest_Å": 2.86, "mean_Å": 2.99}}, "charge_e": 1.56, "volume_Å³": 9.3, "moment_μB": 0.0, "atoms_near": "Ir 1.45 1.92 -0.66; Ir 1.59 -2.17 0.04; Ir -1.06 2.53 0.08; Ta -1.16 -2.15 1.48; Ta -2.45 0.47 1.47; Ir -2.74 -1.26 -0.62; Ta 3.10 0.07 -0.01; Ta -0.71 -2.72 -1.32; Ir -0.08 1.74 2.68; Ir -0.26 2.09 -2.61; Ir 0.06 -0.87 3.33; Ir -2.87 1.30 -1.52"}, "moving_most_across_the_top": "the guest", "at_the_end": {"neighbours": {"Ir": {"count": 6, "shortest_Å": 2.54, "mean_Å": 2.78}, "Ta": {"count": 4, "shortest_Å": 2.89, "mean_Å": 3.09}}, "charge_e": 1.81, "volume_Å³": 7.8, "moment_μB": 0.0}, "jump_Å": 1.71, "neighbours_left_behind": 4, "other_atoms_that_moved_over_1_Å": [], "band": [[0.0, 0.0], [0.3, 0.05], [0.7, 0.15], [0.9, 0.17], [1.1, 0.15], [1.6, 0.03], [1.7, -0.01]], "moved_with_spin": false, "rise_in_the_cell's_pressure_from_start_to_top_GPa": -0.11, "estimated_change_at_a_relaxed_volume_eV": {"barrier": -0.01}}}, {"hop": 2, "cell": 1, "between_sites_of": "Ta", "barrier_eV": {"r²SCAN": 0.38, "PBEsol": 0.26, "RPBE": 0.3}, "end_over_start_eV": {"r²SCAN": 0.12, "PBEsol": 0.05, "RPBE": 0.11}, "substitution_energy_eV": {"r²SCAN": -0.22, "PBEsol": -0.17, "RPBE": -0.15}, "binding_to_the_vacancy_eV": {"r²SCAN": -0.09, "PBEsol": -0.02, "RPBE": -0.07}, "activation_over_the_host's_own_atom_eV": {"r²SCAN": -0.33, "PBEsol": -0.4, "RPBE": -0.38}, "barrier_of_the_host's_own_atom_eV": {"r²SCAN": 0.8, "PBEsol": 0.68, "RPBE": 0.75}, "vacancy's_formation_energy_with_no_guest_eV": {"r²SCAN": 2.48, "PBEsol": 2.58, "RPBE": 2.29}, "log10_of_the_hop's_rate_per_s": {"100 °C": {"r²SCAN": 7.8, "PBEsol": 9.4, "RPBE": 8.8, "spread": 1.6}, "400 °C": {"r²SCAN": 10.3, "PBEsol": 11.2, "RPBE": 10.9, "spread": 0.9}}, "in_r²SCAN": {"with_no_vacancy": {"distance_from_the_site_Å": 0.1, "neighbours": {"Ir": {"count": 3, "shortest_Å": 2.61, "mean_Å": 2.63}, "Ta": {"count": 8, "shortest_Å": 2.69, "mean_Å": 2.86}}, "charge_e": 1.44, "volume_Å³": 7.7, "moment_μB": 0.0}, "at_the_start": {"neighbours": {"Ir": {"count": 4, "shortest_Å": 2.59, "mean_Å": 2.71}, "Ta": {"count": 7, "shortest_Å": 2.76, "mean_Å": 2.98}}, "charge_e": 1.55, "volume_Å³": 8.7, "moment_μB": 0.0, "atoms_near": "Ir 2.06 -0.69 -1.41; Ir -0.44 -1.03 2.37; Ta -1.84 1.66 -1.22; Ir -1.19 1.73 1.79; Ta 1.96 -1.65 1.19; Ir -0.45 -0.45 -2.80; Ta 0.67 2.80 0.47; Ta -2.79 -0.14 1.01; Ta 2.79 1.15 0.33; Ta 1.02 1.91 -2.21; Ta 1.39 0.92 2.77"}, "at_the_top": {"neighbours": {"Ir": {"count": 3, "shortest_Å": 2.63, "mean_Å": 2.63}, "Ta": {"count": 4, "shortest_Å": 2.83, "mean_Å": 2.94}}, "charge_e": 1.44, "volume_Å³": 10.3, "moment_μB": 0.0, "atoms_near": "Ir 2.33 0.54 -1.11; Ir -0.12 0.54 -2.57; Ir 0.04 -0.11 2.63; Ta 2.41 -0.57 1.37; Ta -2.40 0.83 1.34; Ta -1.33 2.56 -0.87; Ta -2.60 -0.25 -1.53; Ir 1.58 -2.92 0.10; Ir -0.68 2.63 2.07; Ta 1.91 -1.74 -2.26; Ir -1.11 -2.04 -2.75"}, "moving_most_across_the_top": "the guest", "at_the_end": {"neighbours": {"Ir": {"count": 4, "shortest_Å": 2.64, "mean_Å": 2.84}, "Ta": {"count": 7, "shortest_Å": 2.95, "mean_Å": 3.13}}, "charge_e": 1.36, "volume_Å³": 10.3, "moment_μB": 0.0}, "jump_Å": 2.18, "neighbours_left_behind": 7, "other_atoms_that_moved_over_1_Å": [], "band": [[0.0, 0.0], [0.1, 0.06], [0.6, 0.2], [1.1, 0.33], [1.5, 0.26], [1.8, 0.14], [2.2, 0.09]], "moved_with_spin": false, "rise_in_the_cell's_pressure_from_start_to_top_GPa": -0.2, "estimated_change_at_a_relaxed_volume_eV": {"barrier": -0.01}}}, {"hop": 3, "cell": 2, "between_sites_of": "Ir", "barrier_eV": {"PBEsol": 1.3, "RPBE": 1.21}, "end_over_start_eV": {"r²SCAN": -0.07, "PBEsol": 0.1, "RPBE": -0.07}, "substitution_energy_eV": {"r²SCAN": 0.12, "PBEsol": 0.1, "RPBE": 0.12}, "binding_to_the_vacancy_eV": {"r²SCAN": -0.39, "PBEsol": -0.39, "RPBE": -0.32}, "activation_over_the_host's_own_atom_eV": {"PBEsol": 0.25, "RPBE": 0.34}, "barrier_of_the_host's_own_atom_eV": {"r²SCAN": 1.31, "PBEsol": 1.44, "RPBE": 1.19}, "vacancy's_formation_energy_with_no_guest_eV": {"r²SCAN": 3.1, "PBEsol": 3.02, "RPBE": 2.92}, "log10_of_the_hop's_rate_per_s": {"100 °C": {"r²SCAN": -5.3, "PBEsol": -4.7, "RPBE": -3.4, "spread": 1.9}, "400 °C": {"r²SCAN": 3.1, "PBEsol": 3.4, "RPBE": 4.1, "spread": 1.0}}, "in_r²SCAN": {"with_no_vacancy": {"distance_from_the_site_Å": 0.2, "neighbours": {"Ir": {"count": 6, "shortest_Å": 2.52, "mean_Å": 2.73}, "Ta": {"count": 6, "shortest_Å": 2.76, "mean_Å": 2.86}}, "charge_e": 1.76, "volume_Å³": 6.4, "moment_μB": 0.0}, "at_the_start": {"neighbours": {"Ir": {"count": 5, "shortest_Å": 2.51, "mean_Å": 2.68}, "Ta": {"count": 6, "shortest_Å": 2.73, "mean_Å": 2.83}}, "charge_e": 1.51, "volume_Å³": 7.7, "moment_μB": 0.0, "atoms_near": "Ir 1.27 2.14 0.34; Ir -1.72 -1.92 0.16; Ir 0.23 -1.83 1.87; Ta -2.67 0.49 -0.31; Ta 0.97 0.51 2.55; Ta 2.68 -0.78 0.31; Ir -1.17 1.93 1.69; Ta -0.97 -0.75 -2.55; Ir -1.09 2.45 -1.03; Ta 1.12 1.45 -2.23; Ta 0.83 -2.75 -0.67; Ta -1.96 -0.27 2.90"}, "at_the_top": {"neighbours": {"Ir": {"count": 2, "shortest_Å": 2.9, "mean_Å": 2.92}, "Ta": {"count": 6, "shortest_Å": 2.66, "mean_Å": 2.86}}, "charge_e": 0.65, "volume_Å³": 13.4, "moment_μB": 0.0, "atoms_near": "Ta 0.17 2.53 -0.80; Ta 1.74 -0.48 2.05; Ta -0.06 -2.59 0.87; Ta -2.31 -0.79 -1.34; Ir 0.23 2.28 1.78; Ir 2.08 1.14 -1.74; Ta 2.09 -1.56 -1.61; Ta -0.07 0.03 -3.18; Ir -2.11 1.72 -1.95; Ir -2.66 -1.47 1.52; Ta 2.80 1.98 0.78"}, "moving_most_across_the_top": "the guest", "at_the_end": {"neighbours": {"Ir": {"count": 1, "shortest_Å": 2.69, "mean_Å": 2.69}, "Ta": {"count": 9, "shortest_Å": 2.65, "mean_Å": 2.82}}, "charge_e": null, "moment_μB": 0.0}, "jump_Å": 3.03, "neighbours_left_behind": 7, "other_atoms_that_moved_over_1_Å": ["Ta 1.4"], "band": [[0.0, 0.0], [0.1, 0.12], [0.1, 0.16], [0.4, 0.32], [1.0, 0.87], [1.9, 1.39], [2.6, 1.17], [2.8, 0.71], [3.0, 0.22], [3.0, 0.11], [3.0, -0.01]], "moved_with_spin": false, "rise_in_the_cell's_pressure_from_start_to_top_GPa": 0.66, "estimated_change_at_a_relaxed_volume_eV": {"barrier": 0.03}}}, {"hop": 4, "cell": 3, "between_sites_of": "Ir", "barrier_eV": {"r²SCAN": 0.6, "PBEsol": 0.55, "RPBE": 0.56}, "end_over_start_eV": {"r²SCAN": 0.43, "PBEsol": 0.39, "RPBE": 0.4}, "substitution_energy_eV": {"r²SCAN": 0.06, "PBEsol": 0.04, "RPBE": 0.07}, "binding_to_the_vacancy_eV": {"r²SCAN": -0.18, "PBEsol": -0.18, "RPBE": -0.18}, "activation_over_the_host's_own_atom_eV": {"r²SCAN": -0.03, "PBEsol": -0.1, "RPBE": -0.03}, "barrier_of_the_host's_own_atom_eV": {"r²SCAN": 0.81, "PBEsol": 0.84, "RPBE": 0.77}, "vacancy's_formation_energy_with_no_guest_eV": {"r²SCAN": 2.31, "PBEsol": 2.32, "RPBE": 2.15}, "log10_of_the_hop's_rate_per_s": {"100 °C": {"r²SCAN": 4.7, "PBEsol": 5.4, "RPBE": 5.3, "spread": 0.7}, "400 °C": {"r²SCAN": 8.6, "PBEsol": 9.0, "RPBE": 9.0, "spread": 0.4}}, "in_r²SCAN": {"with_no_vacancy": {"distance_from_the_site_Å": 0.3, "neighbours": {"Ir": {"count": 3, "shortest_Å": 2.49, "mean_Å": 2.58}, "Ta": {"count": 7, "shortest_Å": 2.77, "mean_Å": 2.95}}, "charge_e": 1.54, "volume_Å³": 7.9, "moment_μB": 0.0}, "at_the_start": {"neighbours": {"Ir": {"count": 2, "shortest_Å": 2.51, "mean_Å": 2.52}, "Ta": {"count": 7, "shortest_Å": 2.78, "mean_Å": 2.93}}, "charge_e": 1.45, "volume_Å³": 8.8, "moment_μB": 0.0, "atoms_near": "Ir 0.00 -0.64 2.42; Ir -0.82 -1.27 -2.03; Ta -1.97 1.45 -1.31; Ta -0.86 1.96 1.78; Ta 0.64 0.93 -2.55; Ta 1.96 1.14 1.64; Ta -0.33 -2.79 0.47; Ir 2.42 1.87 -0.85; Ta -2.95 0.17 1.31; Ta 0.27 3.25 -0.45; Ta 3.36 -0.74 -0.29"}, "at_the_top": {"neighbours": {"Ir": {"count": 2, "shortest_Å": 2.5, "mean_Å": 2.75}, "Ta": {"count": 5, "shortest_Å": 2.66, "mean_Å": 2.82}}, "charge_e": 1.3, "volume_Å³": 9.9, "moment_μB": 0.0, "atoms_near": "Ir -1.94 -0.25 -1.55; Ta 2.62 0.21 0.39; Ta -1.57 -1.86 1.16; Ta -0.43 1.94 -2.04; Ta 1.11 -1.33 2.35; Ta 0.90 1.88 2.14; Ir 1.98 0.83 -2.08; Ir 1.31 2.81 -0.27; Ir -1.13 0.37 2.93; Ta 1.75 -1.93 -2.25; Ta -1.04 -2.73 -1.94; Ta 0.87 -3.40 0.07"}, "moving_most_across_the_top": "the guest", "at_the_end": {"neighbours": {"Ir": {"count": 2, "shortest_Å": 2.51, "mean_Å": 2.63}, "Ta": {"count": 7, "shortest_Å": 2.67, "mean_Å": 2.87}}, "charge_e": 1.29, "volume_Å³": 9.5, "moment_μB": 0.0}, "jump_Å": 2.27, "neighbours_left_behind": 6, "other_atoms_that_moved_over_1_Å": [], "band": [[0.0, 0.0], [0.3, 0.09], [0.7, 0.3], [1.2, 0.57], [1.6, 0.66], [1.9, 0.58], [2.3, 0.5]], "moved_with_spin": false, "rise_in_the_cell's_pressure_from_start_to_top_GPa": 0.11, "estimated_change_at_a_relaxed_volume_eV": {"barrier": 0.0}}}], "run_times": ["r²SCAN relaxations and elastic bands in our DFT code, for a hop into a vacancy, 3 runs (99 atoms): 33 to 50 s each on one H200.", "searches for lower electronic states, and single points in r²SCAN, PBEsol and RPBE, in our DFT code, 10 runs (99 to 100 atoms): 58 to 163 s each on one H200.", "a search for paths on the learned potential PET-MAD-S 1.6, 4 runs (99 atoms): 90 to 781 s each on 4 vCPUs (AMD EPYC, Intel Xeon).", "r²SCAN relaxations and elastic bands in our DFT code, for a hop into a vacancy, 4 runs (99 atoms): 722 to 4,326 s each on 16 vCPUs (AMD EPYC, Intel Xeon).", "r²SCAN relaxations in our DFT code, of a guest on the host's site, 4 runs (100 atoms): 321 to 361 s each on 8 vCPUs (AMD EPYC).", "searches for lower electronic states, and single points in r²SCAN, PBEsol and RPBE, in our DFT code, 4 runs (100 atoms): 2,143 to 2,559 s each on 16 vCPUs (AMD EPYC).", "r²SCAN relaxations and elastic bands in our DFT code, for a hop into a vacancy (99 atoms): 38 s on one H100.", "r²SCAN relaxation of an element's crystal in our DFT code, 3 runs (1 atoms): 9 to 21 s each on 8 vCPUs (AMD EPYC).", "PBEsol relaxation of an element's crystal in our DFT code, 3 runs (1 atoms): 7 to 16 s each on 8 vCPUs (AMD EPYC).", "RPBE relaxation of an element's crystal in our DFT code, 3 runs (1 atoms): 7 to 20 s each on 8 vCPUs (AMD EPYC).", "searches for lower electronic states, and single points in r²SCAN, PBEsol and RPBE, in our DFT code (100 atoms): 60 s on one H100."]}